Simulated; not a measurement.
{"formula": "Sc2AuZn", "space_group": "P4/mmm", "property": "surface energy and work function", "of": {"face": "(1 1 0)", "terminations": ["AuZn, with 2 Sc at 1.67 Å beneath it as cut", "2 Sc, with AuZn at 1.67 Å beneath it as cut"]}, "method": {"name": "r²SCAN on a slab", "program": "dft", "known_error": "In our r²SCAN tests, work functions were 0.2 eV too low on average and up to 0.7 (37 faces of 16 crystals), and five elements' mean surface energies within 21% of measurement; compounds' are untested."}, "notes": ["The surface stress is rough: in our test on one face of a metal, it went from 0.8 to 1.9 N/m with the mesh and the thickness.", "The cut breaks 17.7 Sc–Au (2.91 Å), 17.7 Sc–Zn (2.91 Å), 8.9 Au–Zn (3.34 Å) and 8.9 Sc–Sc (3.34 Å) bonds per nm², for the two new faces together.", "The slab's two sides differ, so its energy and stress are their means, and any pair of numbers is in the order of the terminations.", "The slab is bare and stoichiometric. A learned potential (PET-OMat) chose its cut and starting positions, from which r²SCAN relaxed it, with its middle held. A reconstruction may have been missed, and no other thickness was tried.", "The values leave out spin–orbit coupling."], "caution": "The crystal's structure or ground state is in some doubt; see the notes after the results.", "values": {"mean_surface_energy_J_per_m2": 1.67, "work_function_eV": [4.31, 3.43], "mean_tensile_surface_stress_averaged_over_directions_N_per_m": 0.6, "outer_atoms_move_out_from_slab_middle_A": [{"Au": -0.25, "Zn": 0.01}, {"Sc": -0.11}]}, "structure": {"cell": {"a": 4.728, "c": 3.377}, "sites": [["Sc", "2e", 0, 0.5, 0.5], ["Au", "1a", 0, 0, 0], ["Zn", "1c", 0.5, 0.5, 0]], "relaxed_in": "r²SCAN", "starting_structure": "a calculated one from the Open Quantum Materials Database", "slab": {"atoms": 20, "thickness_A": 16.7, "surface_cell": {"a": 3.38, "b": 6.69, "gamma": 90.0}}}, "ground_state": {"method": "r²SCAN", "program": "dft", "energy_above_hull_meV_per_atom": 0, "magnetic_order": "none"}, "notes_on_the_results": {"notes": ["The remaining notes are on the crystal's structure and ground state.", "Learned potentials relaxed some other structures of this formula and put them higher, and DFT didn't calculate them, so one may still be lower."]}, "run_times": {"this_property": ["The learned potential PET-OMat, first guess at the structure, which DFT may not use (4 atoms): 19 s on 4 vCPUs (AMD EPYC).", "The learned potential PET-OMat, screening and relaxations of candidate slabs, 3 runs (at most 112 atoms): from 25 s (1 face) to 1.7 min (13 faces) on 16 vCPUs, summing to 2.6 min.", "r²SCAN relaxation in a fixed cell, 3 runs (cell with vacuum, 4 steps): from 13 s (12 atoms, 88 k-points) to 55 s (20 atoms, 66 k-points) on 16 vCPUs, summing to 86 s.", "r²SCAN single point, 4 runs: from 27 s (4 atoms, 2,880 k-points) to 2.7 min (12 atoms, 192 k-points, cell with vacuum) on 4 vCPUs (Intel Xeon), summing to 5.1 min.", "r²SCAN single point, 2 runs (20 atoms, 144 k-points, cell with vacuum): 53 to 83 s each on 16 vCPUs (Intel Xeon).", "Together these used 2.0 vCPU-hours.", "These runs were for 3 cuts of its faces together."]}}